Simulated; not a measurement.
{"series": "on hydroxylated rutile SnO₂(110), with 4.7 terminal OH and 4.7 bridging OH per nm²: Sn(iPr)(NMe₂)₃ loses one NMe₂ after another, the first as it arrives from the gas", "what_changes": "the number of ligands already lost", "about": "These values are gathered from the members' own records, and the series may have further members that aren't given here. A pair of members is compared in the methods that have both. The methods disagree on it if two put it in opposite orders, each by more than any stated margin, and it's otherwise too close to tell if one is within that margin. Signs are counted likewise. A percentage is null where the mean size is within the margin. Agreement between methods doesn't show that they're right.", "quantities": [{"quantity": "the reaction energy, in eV", "methods_and_checks": ["Plane-wave PAW DFT on slabs in the DFT code, with no zero-point terms. A learned potential proposed the structures, r²SCAN+rVV10 converged them, and any other method is a single point on those. This sort of step missed our check against measurements. Against 4 measured apparent activation energies, of silanes with silica's OH and of water with Al–CH₃, with zero-point terms added, r²SCAN+rVV10 was off by 0.27 eV on average (31% of their mean size), and too low in 2. On the same structures the error was 0.26 eV (30%) in HSE06-D3(BJ), 0.28 eV (33%) in rev-vdW-DF2, 0.48 eV (56%) in RPBE. Of 5 differences over 0.3 eV between those cases, r²SCAN+rVV10 had the right sign in 3, and was off by 0.45 eV (55%) on average. One reference was measured in supercritical CO₂, and one is our slope through two measured rates. No barrier of a metal precursor, or on a nitride, was checked. As a rough test of energies, one molecule's ligand exchanges in r²SCAN+rVV10 released this share of a whole cycle's measured heat, which includes the film's condensation: 72% for Al₂O₃. RPBE has no dispersion term, so can put a state that dispersion binds, as it does a large adsorbed molecule, far too high. The methods' agreement is therefore also counted without it."], "members": [{"member": "0", "note": "Its own record lists a doubt.", "r²SCAN+rVV10": -1.22, "HSE06-D3(BJ)": -1.32, "rev-vdW-DF2": -1.1, "RPBE": -0.11}, {"member": "1", "r²SCAN+rVV10": 0.25, "HSE06-D3(BJ)": 0.26, "rev-vdW-DF2": 0.2, "RPBE": -0.57}], "agreement": {"margin": 0.03, "all methods but RPBE": {"on_each_member's_sign": {"agree": 2, "disagree": 0}, "on_each_pair's_order": {"agree": 1, "disagree": 0}}, "all methods": {"on_each_member's_sign": {"agree": 1, "disagree": 1}, "on_each_pair's_order": {"agree": 0, "disagree": 1}}, "HSE06-D3(BJ) against r²SCAN+rVV10": {"on_each_member's_sign": {"agree": 2, "disagree": 0}, "on_each_pair's_order": {"agree": 1, "disagree": 0}, "mean_difference": -0.045, "mean_absolute_difference_as_percent_of_the_mean_size": 7.5, "mean_absolute_difference_in_changes_between_members_as_percent_of_their_mean_size": 7.5}, "rev-vdW-DF2 against r²SCAN+rVV10": {"on_each_member's_sign": {"agree": 2, "disagree": 0}, "on_each_pair's_order": {"agree": 1, "disagree": 0}, "mean_difference": 0.035, "mean_absolute_difference_as_percent_of_the_mean_size": 11.6, "mean_absolute_difference_in_changes_between_members_as_percent_of_their_mean_size": 11.6}, "RPBE against r²SCAN+rVV10": {"on_each_member's_sign": {"agree": 1, "disagree": 1}, "on_each_pair's_order": {"agree": 0, "disagree": 1}, "mean_difference": 0.145, "mean_absolute_difference_as_percent_of_the_mean_size": 131.3, "mean_absolute_difference_in_changes_between_members_as_percent_of_their_mean_size": 131.3}}}]}